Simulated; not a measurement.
{"what": "the C 1s, Si 2p and O 1s XPS lines at a defect", "defect": "a vacancy of Si", "place": "2.2 Å into the 4H-SiC from interface 2, 4H-SiC(11-20) under SiO₂", "stack": "SiO₂ on 4H-SiC(11-20)", "series": ["XPS lines: the Si vacancy in a stack of SiO₂ on 4H-SiC(11-20), by its depth at interface 2, 4H-SiC(11-20) under SiO₂"], "model": "The clean cell has 247 atoms and is 10.7 × 10.1 Å in the plane. It repeats 15 Å of 4H-SiC and 11 Å of amorphous SiO₂, with no vacuum. In the plane the 4H-SiC has r²SCAN's lattice constant (a = 3.078 Å). The film is one small, fully bonded network of about 2.2 g/cm³, which stands in for the glass. Interface 1 has seven Si–O, four C–Si and three C–O bonds to the film. Interface 2 has seven Si–O, five C–Si and two C–O bonds to the film. The cell is one of 48 networks that were annealed by switching bonds under a model of springs, with four H atoms on chosen sorts of site. The learned potential PET-MAD relaxed the lowest, and r²SCAN chose among eight for a low energy, a clean gap, a small field in the channel and a usual density. The cell was aged until 47 anneals and pushes with PET-MAD proposed nothing that r²SCAN put 0.01 eV lower. r²SCAN then relaxed its atoms and its period. A real interface has many local structures, and this is only one.", "method": "XPS binding energies by ΔSCF in VASP 6.6.1, with plane waves to 420 eV and PAW potentials, in the screened hybrid HSE06, the meta-GGA r²SCAN and the GGA PBEsol, each self-consistent. A binding energy is the total energy with one core electron taken from one atom, less the ground state's, with the atoms held. The valence electrons relax about the hole. The hole is spherical and has no spin, and the other core electrons are frozen, so there are no multiplets, spin–orbit splittings, satellites or widths. The structures were relaxed beforehand in our DFT code's HSE06. The runs have the one k-point (¼, ¼, ¼). The electron leaves the cell, and the hole's periodic images are removed by this study's own solution of Komsa and Pasquarello's model, with the layers' calculated optical permittivities. That leaves a lone hole at its nearest interface, with the thick layer on each side going on for ever, and with any layer of under 8.5 Å between them as it is. No layer has free carriers. The defect has the lowest form that a search found near its site, from starts that were built by rule or proposed by learned potentials. It's named as it was built, and its bonds show what it became. Only a few of the added and near atoms have a hole. Most near ones were picked for a bond to an added atom or for the largest change of their potential in our DFT code, so they aren't typical. Each charge has the spin that a search for lower electronic states found in our DFT code, and keeps it with the hole. Of the charges that stayed at the defect, those given are up to three that HSE06 has lowest as the Fermi level crosses the gap of 4H-SiC, with the one at its top, and the neutral one of a bare O vacancy. None under −4 was tried, and those over +4 only for some impurities and added protons. The defect's own images are removed by that model too, with static permittivities, and its cell is lined up with the clean stack at the far atoms. The PAW files are C, H, O and Si_GW. VASP's warning from BRMIX comes once, as a charged cell's run starts from neutral atoms' densities, and is harmless there. Where mixing didn't settle, a run went on by direct minimisation, and any error from FEXCP is that first try's.", "known_errors": "Against measurements, this study's HSE06 values (r²SCAN's at metals) were off on average by 0.32 eV (28.4%) in 55 shifts of atoms at interfaces or defects (with the right sign in 50 of the 51 of 0.3 eV or more), 0.33 eV (12.1%) in 16 shifts between layers (with the right sign in 16 of the 16 of 0.3 eV or more) and 0.42 eV (42% of a typical shift of 1 eV) in 38 lines counted from another element's or from a metal's Fermi level. Our marks are 25% with nine right signs in ten for each of the first two groups, and 0.5 eV for the third. By those, the first misses. Without GeO₂'s values, whose miss led us to change Ge's PAW file, the first group was 0.29 eV (26.6%) off, and the first misses. 49 more measured values have no calculated one. A measured peak's assignment to a bonding is itself often inferred, and some were measured on another shell, as Ga's and Ge's 3d. Of the shifts in the first two groups, Si's 36 were 0.20 eV (10.8%) off; O's 12 were 0.50 eV (32.1%) off. As a test of the frozen core, HSE06's shifts between gas molecules were set against all-electron ΔSCF in PySCF: C 1s was, on average over 6 shifts, 0.09 eV (2%) off, mostly too large; Si 2p was, on average over 5 shifts, 0.26 eV (12%) too large; O 1s was, on average over 15 shifts, 0.02 eV (1%) off. In r²SCAN, a cell of twice the area moved six shifts in three clean stacks by up to 0.04 eV (4% of a shift of 1 eV), and a 4 × 4 mesh of k-points by up to 0.01. A shift between two layers includes this model's interface dipole. Its error can only be judged from the band offsets, which have the functional's own error too. Over this study's defects the size checks average 0.02, 0.03 and 0.07 eV at charges 0, ±1 and ±2 (about 9, 3 and 6% of the initial-state changes), though far-reaching forms have none. At ±3 and ±4, where few have one, the correction for the defect's images averages 0.4 eV (25%). No higher charge has one, so those are the least sure. ", "notes": ["With the defect in charge +2, a neighbouring C has moved into the vacant site; C12 lies 2.4 Å from its own site in the clean stack; O235 lies 3.2 Å from its own site in the clean stack; C12 has moved onto the site of Si31; 6 bonds beyond the defect's own atoms have formed or broken, so the changes include a rearrangement of the stack.", "With the defect in charge +1, a neighbouring C has moved into the vacant site; C12 lies 2.4 Å from its own site in the clean stack; O235 lies 3.2 Å from its own site in the clean stack; C12 has moved onto the site of Si31; 6 bonds beyond the defect's own atoms have formed or broken, so the changes include a rearrangement of the stack.", "With the defect in charge −1, a neighbouring C has moved into the vacant site; C12 lies 2.9 Å from its own site in the clean stack; O235 lies 3.4 Å from its own site in the clean stack; C44 has moved onto the site of Si31; 6 bonds beyond the defect's own atoms have formed or broken, so the changes include a rearrangement of the stack.", "An unpaired electron splits the lines of the atoms that it lies on, and the values are of the mean.", "No value is given where it wasn't run, as r²SCAN's hole had drawn electrons into an empty level. That is so in HSE06 for C12 in charge +2 and C12 in charge +1.", "No value is given where the hole pulls an empty level under the filled ones, and draws electrons into it, which sudden photoemission need not do. That is so in r²SCAN and PBEsol for C12 in charge +2 and C12 in charge +1.", "No value is given where the far atoms' levels don't move as a lone hole would move them, so that its images can't be removed. That is so in PBEsol for Si37 in charge +2 and O235 in charge +2."], "conventions": "A shift is positive where the binding energy is higher, and counts from a layer's mean line in the clean stack: C 1s and Si 2p from that of the 4H-SiC and O 1s from that of the amorphous SiO₂. A mean line is that of the layer's regular inner atoms, with their mean initial state and the mean screening of up to three of them. A shift's initial-state part is that of the core's Kohn–Sham level in the ground state, and its final-state part is the rest, which comes from how the hole is screened. Each binding energy is calculated as a difference from the same line in a gas, and put on an absolute scale by the measured C 1s at 290.91 eV in CH₄ (as given in Huang, J. Chem. Theory Comput., 20, 7990, 2024), Si 2p at 107.3 eV in SiH₄ (as given in Ozaki, arXiv:1607.05544, 2016) and O 1s at 539.9 eV in H₂O (as given in Huang, J. Chem. Theory Comput., 20, 7990, 2024). A shift uses no measured value. The valence edge of 4H-SiC is its bulk's, at the layer's middle in the clean stack, in each functional's own bands, and a crystal's includes spin–orbit coupling. Its distance from this cell's last filled level is our DFT code's, with r²SCAN's for PBEsol. A measurement from the Fermi level is higher by that level's height over the edge. An IAO charge is an atom's charge in our DFT code's intrinsic atomic orbitals, in HSE06, without the hole. Atoms keep their numbers in the clean stack. A depth counts from the plane that divides two layers, which an interface's own atoms can lie on either side of. Both interfaces are 4H-SiC(11-20) under SiO₂. Added atoms follow the last. A change is an atom's binding energy with the defect, less its own in the clean stack. Places in Å count from the defect's centre, with z across the layers. A size check is what a cell of twice the area, relaxed again, would add to a line's initial-state part, going by the potential at that atom in our DFT code's HSE06. The values don't include it.", "mean_lines_of_the_clean_stack": [{"line": "Si 2p", "layer": "4H-SiC", "inner_atoms": 48, "of_which_a_hole_counts_in_the_mean": 1, "shift_eV": "the zero", "Si 2p binding energy from the valence edge of 4H-SiC, eV": {"HSE06": 99.23, "r²SCAN": 99.61, "PBEsol": 99.81}, "standard_deviation_of_their_initial_state_shifts_in_PBEsol_eV": 0.04, "slope_of_the_layer's_initial_state_shifts_along_z_in_PBEsol_eV_per_nm": -0.04, "part of the line that is screening by the other layers, in the continuum model, eV": 0.04}, {"line": "C 1s", "layer": "4H-SiC", "inner_atoms": 48, "of_which_a_hole_counts_in_the_mean": 1, "shift_eV": "the zero", "C 1s binding energy from the valence edge of 4H-SiC, eV": {"HSE06": 281.5, "r²SCAN": 281.83, "PBEsol": 282.27}, "standard_deviation_of_their_initial_state_shifts_in_PBEsol_eV": 0.05, "slope_of_the_layer's_initial_state_shifts_along_z_in_PBEsol_eV_per_nm": -0.04, "part of the line that is screening by the other layers, in the continuum model, eV": 0.04}, {"line": "Si 2p", "layer": "amorphous SiO₂", "inner_atoms": 14, "of_which_a_hole_counts_in_the_mean": 3, "shift_eV": {"HSE06": 2.46, "r²SCAN": 2.53, "PBEsol": 2.36}, "Si 2p binding energy from the valence edge of 4H-SiC, eV": {"HSE06": 101.69, "r²SCAN": 102.14, "PBEsol": 102.17}, "standard_deviation_of_their_initial_state_shifts_in_PBEsol_eV": 0.17, "slope_of_the_layer's_initial_state_shifts_along_z_in_PBEsol_eV_per_nm": -0.17, "part of the line that is screening by the other layers, in the continuum model, eV": -0.17}, {"line": "O 1s", "layer": "amorphous SiO₂", "inner_atoms": 26, "of_which_a_hole_counts_in_the_mean": 3, "shift_eV": "the zero", "O 1s binding energy from the valence edge of 4H-SiC, eV": {"HSE06": 530.8, "r²SCAN": 531.32, "PBEsol": 531.57}, "standard_deviation_of_their_initial_state_shifts_in_PBEsol_eV": 0.13, "slope_of_the_layer's_initial_state_shifts_along_z_in_PBEsol_eV_per_nm": -0.17, "part of the line that is screening by the other layers, in the continuum model, eV": -0.19}], "the_same_atoms_in_the_clean_stack": [{"atom": "C12", "place": "0.8 Å into the 4H-SiC from interface 2", "bonds_angstrom": {"Si5": 1.848, "Si11": 1.874, "Si31": 1.88, "Si175": 1.88}, "iao_charge": -1.16, "C 1s shift, eV": {"HSE06": 0.16, "r²SCAN": 0.16, "PBEsol": 0.16}, "parts_of_PBEsol's_shift_eV": {"initial_state": -0.13, "final_state": 0.29}}, {"atom": "Si37", "place": "3.8 Å into the 4H-SiC from interface 2", "bonds_angstrom": {"C18": 1.863, "C50": 1.868, "C44": 1.882, "C38": 1.891}, "iao_charge": 1.07, "Si 2p shift, eV": {"HSE06": -0.02, "r²SCAN": -0.02, "PBEsol": -0.03}, "parts_of_PBEsol's_shift_eV": {"initial_state": -0.06, "final_state": 0.03}}, {"atom": "O235", "place": "0.6 Å into the amorphous SiO₂ from interface 2", "bonds_angstrom": {"Si175": 1.621, "Si15": 1.634}, "bond_angles_degrees": [130], "iao_charge": -0.89, "O 1s shift, eV": {"HSE06": -0.64, "r²SCAN": -0.64, "PBEsol": -0.66}, "parts_of_PBEsol's_shift_eV": {"initial_state": 0.21, "final_state": -0.87}}], "with_the_defect": [{"charge": "+2", "net_spin_moment_mu_B": 0, "Fermi levels at which our DFT code's HSE06 has it lowest of the charges that stayed at the defect, in eV over the valence edge of 4H-SiC where that layer comes nearest, in a gap of 3.13 eV": [0.0, 1.19], "place": "2.2 Å into the 4H-SiC from interface 2", "new_bonds_angstrom": {"Si5–O235": 1.71, "C6–Si175": 1.97, "Si11–O235": 1.81, "C12–C24": 1.51, "C12–C32": 1.53, "C12–C44": 1.51, "Si15–O199": 1.63}, "broken_bonds_angstrom": {"Si5–C12": 3.69, "C6–O199": 2.85, "Si11–C12": 3.42, "C12–Si175": 3.63, "Si15–O235": 3.9}, "atoms_with_a_hole": [{"atom": "C12", "which": "0.5 Å from the defect's centre", "place": "2.7 Å into the 4H-SiC from interface 2", "bonds_angstrom": {"C24": 1.51, "C44": 1.514, "C32": 1.529}, "bond_angles_degrees": [119, 120, 120], "iao_charge": 0.19, "size_check_eV": 0.02}, {"atom": "Si37", "which": "3.0 Å from the defect's centre", "place": "3.8 Å into the 4H-SiC from interface 2", "bonds_angstrom": {"C38": 1.86, "C50": 1.872, "C18": 1.885, "C44": 1.974}, "iao_charge": 1.06, "Si 2p shift, eV": {"HSE06": 1.02, "r²SCAN": 0.96}, "change_eV": {"HSE06": 1.04, "r²SCAN": 0.98}, "size_check_eV": 0.02}, {"atom": "O235", "which": "2.3 Å from the defect's centre", "place": "0.5 Å into the 4H-SiC from interface 2", "bonds_angstrom": {"Si5": 1.707, "Si11": 1.815, "Si175": 1.903}, "bond_angles_degrees": [86, 118, 148], "iao_charge": -0.82, "O 1s shift, eV": {"HSE06": 1.78, "r²SCAN": 1.68}, "change_eV": {"HSE06": 2.42, "r²SCAN": 2.31}, "size_check_eV": 0.05}], "near_atoms_angstrom": {"C12": [-0.3, 0.1, 0.41], "C32": [-0.11, 1.59, 0.1], "C44": [0.66, -0.58, 1.35], "C24": [-1.6, -0.58, 0.05], "O235": [1.3, -0.72, -1.74], "Si19": [1.67, 2.31, -0.02], "Si37": [2.56, -0.05, 1.53], "Si15": [-0.95, 2.45, -1.43], "Si11": [0.9, -2.47, -1.49], "Si43": [0.79, -2.55, 1.53], "Si13": [-2.67, -0.13, -1.55], "Si23": [-1.77, -2.53, 0.1], "Si47": [-1.0, 2.47, 1.58], "Si63": [-0.12, -0.02, 3.1], "Si45": [-2.73, -0.03, 1.58], "C30": [-0.02, -3.16, -0.02], "Si175": [1.13, 0.83, -2.84]}, "PBEsol's initial-state changes of the near atoms' lines, with no hole, eV": {"C12 1s": 4.45, "C32 1s": 1.84, "C44 1s": 2.03, "C24 1s": 1.95, "O235 1s": 2.64, "Si19 2p": 1.19, "Si37 2p": 1.02, "Si15 2p": 1.09, "Si11 2p": 1.68, "Si43 2p": 0.92, "Si13 2p": 0.98, "Si23 2p": 0.9, "Si47 2p": 0.94, "Si63 2p": 1.0, "Si45 2p": 0.97, "C30 1s": 0.96, "Si175 2p": 2.24}}, {"charge": "+1", "net_spin_moment_mu_B": 1, "hirshfeld_spins_in_dft's_HSE06": {"C12": 0.49}, "Fermi levels at which our DFT code's HSE06 has it lowest of the charges that stayed at the defect, in eV over the valence edge of 4H-SiC where that layer comes nearest, in a gap of 3.13 eV": [1.2, 2.3], "place": "2.2 Å into the 4H-SiC from interface 2", "new_bonds_angstrom": {"Si5–O235": 1.71, "C6–Si175": 1.98, "Si11–O235": 1.81, "C12–C24": 1.56, "C12–C32": 1.57, "C12–C44": 1.57, "Si15–O199": 1.64}, "broken_bonds_angstrom": {"Si5–C12": 3.7, "C6–O199": 2.86, "Si11–C12": 3.41, "C12–Si175": 3.61, "Si15–O235": 3.9}, "atoms_with_a_hole": [{"atom": "C12", "which": "0.5 Å from the defect's centre", "place": "2.7 Å into the 4H-SiC from interface 2", "bonds_angstrom": {"C24": 1.563, "C32": 1.572, "C44": 1.574}, "bond_angles_degrees": [119, 119, 120], "iao_charge": -0.04, "size_check_eV": -0.01}, {"atom": "Si37", "which": "3.0 Å from the defect's centre", "place": "3.8 Å into the 4H-SiC from interface 2", "bonds_angstrom": {"C38": 1.871, "C50": 1.879, "C18": 1.891, "C44": 1.933}, "iao_charge": 1.05, "Si 2p shift, eV": {"HSE06": 0.48, "r²SCAN": 0.47, "PBEsol": 0.43}, "parts_of_PBEsol's_shift_eV": {"initial_state": 0.46, "final_state": -0.03}, "change_eV": {"HSE06": 0.5, "r²SCAN": 0.49, "PBEsol": 0.46}, "parts_of_PBEsol's_change_eV": {"initial_state": 0.52, "final_state": -0.06}, "size_check_eV": 0.02}, {"atom": "O235", "which": "2.3 Å from the defect's centre", "place": "0.5 Å into the 4H-SiC from interface 2", "bonds_angstrom": {"Si5": 1.707, "Si11": 1.813, "Si175": 1.871}, "bond_angles_degrees": [87, 119, 149], "iao_charge": -0.82, "O 1s shift, eV": {"HSE06": 1.41, "r²SCAN": 1.37, "PBEsol": 1.19}, "parts_of_PBEsol's_shift_eV": {"initial_state": 2.46, "final_state": -1.27}, "change_eV": {"HSE06": 2.05, "r²SCAN": 2.01, "PBEsol": 1.86}, "parts_of_PBEsol's_change_eV": {"initial_state": 2.25, "final_state": -0.39}, "size_check_eV": 0.04}], "near_atoms_angstrom": {"C12": [-0.31, 0.11, 0.41], "C32": [-0.12, 1.64, 0.1], "C44": [0.68, -0.58, 1.41], "C24": [-1.66, -0.59, 0.06], "O235": [1.31, -0.73, -1.78], "Si19": [1.65, 2.32, -0.03], "Si37": [2.54, -0.07, 1.53], "Si15": [-0.93, 2.44, -1.42], "Si11": [0.89, -2.47, -1.48], "Si43": [0.8, -2.53, 1.54], "Si13": [-2.65, -0.15, -1.53], "Si63": [-0.09, -0.04, 3.07], "Si47": [-0.98, 2.47, 1.56], "Si23": [-1.78, -2.52, 0.09], "Si45": [-2.72, -0.04, 1.55], "Si175": [1.13, 0.81, -2.83], "C30": [-0.02, -3.15, -0.01]}, "PBEsol's initial-state changes of the near atoms' lines, with no hole, eV": {"C12 1s": 2.87, "C32 1s": 1.08, "C44 1s": 1.21, "C24 1s": 1.15, "O235 1s": 2.25, "Si19 2p": 0.72, "Si37 2p": 0.52, "Si15 2p": 0.58, "Si11 2p": 1.34, "Si43 2p": 0.46, "Si13 2p": 0.45, "Si63 2p": 0.31, "Si47 2p": 0.3, "Si23 2p": 0.46, "Si45 2p": 0.3, "Si175 2p": 1.84, "C30 1s": 0.61}}, {"charge": "−1", "net_spin_moment_mu_B": 1, "hirshfeld_spins_in_dft's_HSE06": {"C44": 0.48}, "Fermi levels at which our DFT code's HSE06 has it lowest of the charges that stayed at the defect, in eV over the valence edge of 4H-SiC where that layer comes nearest, in a gap of 3.13 eV": [2.31, 3.13], "place": "2.2 Å into the 4H-SiC from interface 2", "new_bonds_angstrom": {"Si5–O235": 1.63, "Si11–O235": 1.63, "C12–Si37": 1.95, "C12–Si43": 1.96, "C12–C44": 1.58, "C12–Si63": 1.89, "Si15–O199": 1.61, "C24–C44": 1.57, "C32–C44": 1.57}, "broken_bonds_angstrom": {"Si5–C12": 3.56, "C6–O199": 3.01, "Si11–C12": 3.43, "C12–Si175": 5.6, "Si15–O235": 3.91, "Si37–C44": 3.07, "Si43–C44": 3.08, "C44–Si63": 2.64, "Si175–O235": 3.29}, "atoms_with_a_hole": [{"atom": "C12", "which": "1.7 Å from the defect's centre", "place": "3.7 Å into the 4H-SiC from interface 2", "bonds_angstrom": {"C44": 1.577, "Si63": 1.891, "Si37": 1.945, "Si43": 1.955}, "iao_charge": -0.75, "C 1s shift, eV": {"HSE06": 0.46, "r²SCAN": 0.45, "PBEsol": 0.45}, "parts_of_PBEsol's_shift_eV": {"initial_state": 0.47, "final_state": -0.02}, "change_eV": {"HSE06": 0.3, "r²SCAN": 0.28, "PBEsol": 0.29}, "parts_of_PBEsol's_change_eV": {"initial_state": 0.6, "final_state": -0.31}, "size_check_eV": -0.05}, {"atom": "Si37", "which": "3.0 Å from the defect's centre", "place": "3.8 Å into the 4H-SiC from interface 2", "bonds_angstrom": {"C38": 1.874, "C18": 1.875, "C50": 1.903, "C12": 1.945}, "iao_charge": 1.04, "Si 2p shift, eV": {"HSE06": -0.34, "r²SCAN": -0.34, "PBEsol": -0.31}, "parts_of_PBEsol's_shift_eV": {"initial_state": -0.31, "final_state": 0.0}, "change_eV": {"HSE06": -0.32, "r²SCAN": -0.32, "PBEsol": -0.28}, "parts_of_PBEsol's_change_eV": {"initial_state": -0.24, "final_state": -0.04}, "size_check_eV": -0.05}, {"atom": "O235", "which": "2.2 Å from the defect's centre", "place": "0.8 Å into the 4H-SiC from interface 2", "bonds_angstrom": {"Si11": 1.63, "Si5": 1.634}, "bond_angles_degrees": [131], "iao_charge": -0.89, "O 1s shift, eV": {"HSE06": -1.4, "r²SCAN": -1.38, "PBEsol": -1.36}, "parts_of_PBEsol's_shift_eV": {"initial_state": -0.41, "final_state": -0.95}, "change_eV": {"HSE06": -0.76, "r²SCAN": -0.74, "PBEsol": -0.7}, "parts_of_PBEsol's_change_eV": {"initial_state": -0.61, "final_state": -0.09}, "size_check_eV": -0.02}], "near_atoms_angstrom": {"C44": [-0.29, 0.12, 0.44], "C32": [-0.06, 1.63, 0.08], "C12": [0.71, -0.59, 1.43], "C24": [-1.63, -0.6, 0.07], "O235": [1.3, -0.89, -1.48], "Si19": [1.72, 2.32, -0.01], "Si15": [-0.81, 2.4, -1.51], "Si37": [2.59, -0.06, 1.51], "Si11": [0.95, -2.48, -1.41], "Si47": [-0.93, 2.45, 1.53], "Si13": [-2.62, -0.16, -1.54], "Si63": [-0.06, -0.04, 3.07], "Si23": [-1.74, -2.53, 0.1], "Si43": [0.83, -2.53, 1.54], "Si45": [-2.68, -0.04, 1.55], "Si5": [2.74, -0.11, -1.45], "C30": [0.0, -3.19, 0.04]}, "PBEsol's initial-state changes of the near atoms' lines, with no hole, eV": {"C44 1s": 2.01, "C32 1s": 0.24, "C12 1s": 0.6, "C24 1s": 0.44, "O235 1s": -0.61, "Si19 2p": -0.61, "Si15 2p": -0.44, "Si37 2p": -0.24, "Si11 2p": -0.27, "Si47 2p": -0.37, "Si13 2p": -0.28, "Si63 2p": -0.31, "Si23 2p": -0.2, "Si43 2p": -0.2, "Si45 2p": -0.31, "Si5 2p": -0.42, "C30 1s": -0.33}}], "agreement_of_the_functionals_on_the_changes": {"margin": 0.1, "all methods": {"on_each_atom's_sign": {"agree": 7, "disagree": 0}, "on_each_pair's_order": {"agree": 21, "disagree": 0}}, "r²SCAN against HSE06": {"on_each_atom's_sign": {"agree": 7, "disagree": 0}, "on_each_pair's_order": {"agree": 21, "disagree": 0}, "mean_difference": -0.0314, "mean_absolute_difference_as_percent_of_the_mean_size": 3.5, "mean_absolute_difference_in_changes_between_atoms_as_percent_of_their_mean_size": 3.6}, "PBEsol against HSE06": {"on_each_atom's_sign": {"agree": 5, "disagree": 0}, "on_each_pair's_order": {"agree": 10, "disagree": 0}, "mean_difference": -0.028, "mean_absolute_difference_as_percent_of_the_mean_size": 8.7, "mean_absolute_difference_in_changes_between_atoms_as_percent_of_their_mean_size": 9.0}}, "median minutes for one hole on 32 CPUs, with each functional starting from the last one's orbitals": {"PBEsol": 2.6, "r²SCAN": 3.6, "HSE06": 14.5}, "run_times": ["single points of the ground state in VASP, in PBEsol, then r²SCAN, then HSE06, 4 runs (246 to 247 atoms): 1,082 to 2,764 s each on 32 vCPUs (AMD EPYC).", "single points with a core hole in VASP, in PBEsol, then r²SCAN, then HSE06, 18 runs (246 to 247 atoms): 882 to 2,647 s each on 32 vCPUs (AMD EPYC, Intel Xeon).", "single points with a core hole in VASP, in PBEsol, then r²SCAN, 2 runs (246 atoms): 612 to 1,154 s each on 32 vCPUs (AMD EPYC, Intel Xeon)."]}